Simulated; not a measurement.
{"formula": "RuAsS", "space_group": "P2_1/c", "property": "Seebeck coefficient against doping and temperature", "of": {"carriers": "electrons"}, "method": {"name": "Boltzmann equation at a constant relaxation time, on HSE06's bands with spin–orbit coupling, as our own script fitted them to its levels and r²SCAN's", "program": "The DFT code and BoltzTraP2 26.3.1", "known_error": "In our only tests with gaps over 1 eV in r²SCAN, on three oxides and TiCoSb, whose gaps reach 2.2 eV, it fell short of all 14 measured coefficients, typically by a third."}, "notes": ["BoltzTraP2 interpolated the bands from 476 k-points that symmetry leaves distinct, and misses further points near the edges by about 1 meV.", "Each mass is that of one parabolic band with as many electrons and the same conductivity or Seebeck coefficient.", "The values without an axis are for grains of all orientations side by side. In so low a symmetry the axes are the conductivity's principal ones, which are found anew at each doping and temperature.", "While one sign of carrier conducts, the coefficient depends on how the relaxation time changes with energy, and not on its length. The second set of values has scattering in proportion to the density of states, which in doped crystals missed measurements by more, nearly always falling short, and sometimes had the wrong sign.", "Doping only moves the Fermi level in the static crystal's bands, which is crude at 10²¹ per cm³. Phonon drag and polarons are left out, and whether the crystal can be so doped or so heated isn't calculated."], "structure": {"cell": {"a": 5.924, "b": 5.91, "c": 5.97, "beta": 111.15}, "sites": [["Ru", "4e", 0.216, 0.0052, 0.2036], ["As", "4e", 0.35, 0.6259, 0.1283], ["S", "4e", 0.1573, 0.126, 0.815]], "relaxed_in": "r²SCAN", "starting_structure": "a calculated one from the Materials Project"}, "values": {"net_doping_per_cm3": [1e+18, 1e+19, 1e+20, 1e+21], "seebeck_coefficient_microvolt_per_K": {"300 K": [-569, -372, -186, -72], "600 K": [-684, -486, -294, -144], "900 K": [-758, -564, -369, -195]}, "seebeck_coefficient_with_scattering_by_density_of_states_microvolt_per_K": {"300 K": [-510, -314, -133, -7], "600 K": [-602, -404, -211, -51], "900 K": [-664, -469, -273, -102]}, "seebeck_coefficient_by_axis_microvolt_per_K": {"best conducting": {"300 K": [-560, -363, -176, -66], "600 K": [-666, -468, -277, -148], "900 K": [-757, -561, -368, -207]}, "second": {"300 K": [-586, -389, -205, -77], "600 K": [-715, -517, -322, -137], "900 K": [-762, -568, -369, -173]}, "third": {"300 K": [-583, -386, -203, -86], "600 K": [-701, -503, -310, -144], "900 K": [-754, -566, -370, -187]}}, "conductivity_over_relaxation_time_1e18_per_ohm_m_s": {"300 K": [0.019, 0.19, 1.9, 15], "600 K": [0.016, 0.16, 1.6, 13], "900 K": [0.013, 0.13, 1.3, 12]}, "conductivity_over_relaxation_time_by_axis_1e18_per_ohm_m_s": {"best conducting": {"300 K": [0.038, 0.38, 3.6, 24], "600 K": [0.029, 0.29, 2.8, 22], "900 K": [0.022, 0.22, 2.2, 20]}, "second": {"300 K": [0.013, 0.13, 1.3, 12], "600 K": [0.013, 0.13, 1.3, 11], "900 K": [0.012, 0.12, 1.2, 10]}, "third": {"300 K": [0.0069, 0.069, 0.69, 7.2], "600 K": [0.0067, 0.067, 0.67, 6.3], "900 K": [0.0059, 0.058, 0.58, 5.3]}}, "undoped_seebeck_coefficient_microvolt_per_K": {"900 K": 255}, "undoped_seebeck_coefficient_with_scattering_by_density_of_states_microvolt_per_K": {"900 K": 95}, "undoped_seebeck_coefficient_by_axis_microvolt_per_K": {"best conducting": {"900 K": -124}, "second": {"900 K": 250}, "third": {"900 K": 701}}, "undoped_conductivity_over_relaxation_time_1e18_per_ohm_m_s": {"900 K": 0.0012}, "undoped_conductivity_over_relaxation_time_by_axis_1e18_per_ohm_m_s": {"best conducting": {"900 K": 0.0013}, "second": {"900 K": 0.0011}, "third": {"900 K": 0.0011}}, "undoped_carriers_of_each_sign_per_cm3": {"900 K": 3.3e+16}, "fermi_level_above_the_conduction_band_bottom_eV": {"300 K": [-0.11, -0.05, 0.02, 0.16], "600 K": [-0.28, -0.16, -0.03, 0.13], "900 K": [-0.48, -0.3, -0.12, 0.09]}, "conductivity_mass_in_electron_masses": {"300 K": [1.5, 1.5, 1.5, 1.9], "600 K": [1.7, 1.8, 1.8, 2.1], "900 K": [2.1, 2.1, 2.1, 2.4]}, "seebeck_mass_in_electron_masses": {"300 K": [1.8, 1.8, 1.8, 2.5], "600 K": [2.2, 2.2, 2.3, 2.9], "900 K": [2.7, 2.7, 2.7, 3.1]}, "highest_power_factor_over_relaxation_time_1e10_W_per_m_K2_s": {"300 K": 7.7, "600 K": 27, "900 K": 45}, "doping_at_that_power_factor_per_cm3": {"300 K": 1e+21, "600 K": 1e+21, "900 K": 1e+21}, "seebeck_coefficient_at_that_power_factor_microvolt_per_K": {"300 K": -72, "600 K": -144, "900 K": -195}, "with_a_coefficient_of_at_least_100_microvolt_per_K": {"highest_power_factor_over_relaxation_time_1e10_W_per_m_K2_s": {"300 K": 6.9}, "doping_at_that_power_factor_per_cm3": {"300 K": 3e+20}, "seebeck_coefficient_at_that_power_factor_microvolt_per_K": {"300 K": -125}}, "gap_of_these_bands_eV": 1.51}, "ground_state": {"method": "r²SCAN", "program": "dft", "energy_above_hull_meV_per_atom": 0, "magnetic_order": "none"}, "notes_on_the_results": {"notes": ["The bands are r²SCAN's, corrected by a fit to HSE06's own levels at 52 k-points. Near the edges the fit misses a point that is left out of it by about 10 meV, on average.", "The bands have a gap of 1.51 eV, against a gap of 1.01 eV in r²SCAN with spin–orbit coupling.", "Within 0.3 eV of their bottom, the conduction bands have minima at Γ (one valley) and at Γ (one valley, 0.16 eV higher).", "The undoped values hang on the gap, and the coefficient above all on the assumption that electrons and holes have the same relaxation time. At 900 K they hold only for a perfect crystal, since a real one's defects can outnumber so few carriers. At 300 and 600 K the gap is too wide for the sums to give them.", "The highest power factor is sought among the dopings of 10¹⁷ to 10²¹ per cm³ that give the coefficient the carriers' own sign, and leave the Fermi level within 0.5 eV of the gap. At 300, 600 and 900 K it is still rising at one of those limits. At 300 K its coefficient is under 100 μV/K in size, so the carriers' own conduction of heat would leave a poor thermoelectric.", "The remaining notes are on the crystal's structure and ground state.", "At its size, the gap in r²SCAN is typically 20 to 40% too narrow, by our tests, and can be under half the real one."]}, "run_times": {"this_property": ["r²SCAN+SOC single point with band energies, 9 runs (12 atoms, 48 k-points): from 7 s (bands at 10 k-points) to 52 s (bands at 80 k-points) on 16 vCPUs, summing to 4.0 min.", "Gaussian-process model of a hybrid's correction to the bands, 4 runs: 2 s each on 4 vCPUs (AMD EPYC), summing to 8 s.", "HSE06+SOC single point with band energies, 4 runs (12 atoms, 3×3×3 k-mesh, light settings): from 89 s to 2.3 min (both of those: bands at 9 k-points) on 16 vCPUs, summing to 7.7 min.", "BoltzTraP2, band interpolation and Boltzmann transport (12 atoms, 10 bands, 476 irreducible k-points): 6 s on 4 vCPUs (AMD EPYC).", "BoltzTraP2, band interpolation and search for valleys (12 atoms, 10 bands, 476 irreducible k-points): 4 s on 4 vCPUs (AMD EPYC).", "Together these used 3.1 vCPU-hours."]}}